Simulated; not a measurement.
{"formula": "SrYNi2As2", "space_group": "P-3m1", "property": "plasma frequency and Fermi velocity", "method": {"name": "r²SCAN", "program": "The DFT code and BoltzTraP2 26.3.1", "known_error": "In our tests on 28 metals, its plasma frequencies missed the measured ones by 13% in the median and were mostly too high, most of all in the magnets Fe and FeSn, at 1.7 and 2.6 times the measured."}, "notes": ["BoltzTraP2 interpolated the bands from 516 irreducible k-points. The sums over the Fermi surface are at 300 K, without spin–orbit coupling. The plasma frequency is Drude's, unscreened. All electrons are taken to have one mean free path λ, which isn't calculated. Correlations that make electrons heavier are left out."], "structure": {"cell": {"a": 4.049, "c": 8.356}, "sites": [["Sr", "1a", 0, 0, 0], ["Y", "1b", 0, 0, 0.5], ["Ni", "2d", "1/3", "2/3", 0.2756], ["As", "2d", "1/3", "2/3", 0.7331]], "relaxed_in": "r²SCAN", "starting_structure": "a calculated one from the Alexandria database"}, "values": {"plasma_frequency_eV": 3.37, "rms_fermi_velocity_1e5_m_per_s": 5.65, "resistivity_times_mean_free_path_1e-16_ohm_m2": 25.0, "lowest_plasma_frequency_eV": 0.4, "highest_plasma_frequency_eV": 4.12, "resistivity_times_mean_free_path_along_best_axis_1e-16_ohm_m2": 16.8, "resistivity_times_mean_free_path_along_worst_axis_1e-16_ohm_m2": null}, "ground_state": {"method": "r²SCAN", "program": "dft", "energy_above_hull_meV_per_atom": 9, "magnetic_order": "none"}, "notes_on_the_results": {"notes": ["The plasma frequency is 4.12 eV in the ab plane and 0.40 along c, with a root mean square of 3.37. On their own k-mesh, these sums have 0.27 states per eV and atom at the Fermi level.", "The resistivity times λ is 16.8 × 10⁻¹⁶ Ω m² in the ab plane and 1500 along c, with a harmonic mean of 25.0. A product of over 999 isn't given as a value, since it is only rough, and the k-mesh's noise can make it far too low."]}, "run_times": {"this_property": ["r²SCAN single point with band energies, 2 runs (6 atoms, 450 k-points): 16 s (bands at 98 k-points) and 22 s (bands at 202 k-points) on 4 vCPUs (AMD EPYC).", "r²SCAN single point with band energies, 3 runs (6 atoms, 450 k-points): from 10 s to 15 s (both of those: bands at 320 k-points) on 16 vCPUs (AMD EPYC), summing to 38 s.", "BoltzTraP2, band interpolation and Boltzmann transport, 3 runs (6 atoms, 5 bands): from 4 s (98 irreducible k-points) to 5 s (516 irreducible k-points) on 4 vCPUs (AMD EPYC), summing to 14 s.", "Together these used 14 vCPU-minutes."]}}